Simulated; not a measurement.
{"formula": "LaY3P4", "space_group": "Cmmm", "property": "relaxed structure and formation energy", "method": {"name": "r²SCAN", "program": "dft", "known_error": "On compounds other than oxides and halides in our tests, it missed measured formation enthalpies by 0.06 eV per atom and volumes by 1.6% on average. Its competing phases and elements may have used any of our builds. Put on one zero, their energies agreed within 0.13 meV per atom in nine of ten, but about one magnetic run in fifty ended in another state."}, "notes": ["A learned potential took the relaxation's first steps, and DFT finished it. No distortion of lower symmetry was looked for, except any that an order of spins or orbitals brings, so the crystal may be unstable against one.", "The hull is built from a list of measured and predicted phases of these elements, in the same method. Most of those were relaxed by a learned potential and then loosely by DFT, which in a few left the potential's cell as it was.", "In our tests the cohesive energies of 22 transition metals missed by 0.4 eV per atom on average, and a compound carries its elements' errors in proportion.", "The states at the Fermi level are averaged over about 0.1 eV.", "A label such as Y1 counts that element's sites, in the structure's order.", "Our list of phases has no other structure of this formula, so none was compared."], "structure": {"cell": {"a": 8.181, "b": 11.565, "c": 4.09}, "sites": [["La", "2a", 0, 0, 0], ["Y", "2b", 0.5, 0, 0], ["Y", "4f", 0.25, 0.25, 0.5], ["P", "4h", 0.2594, 0, 0.5], ["P", "4i", 0, 0.2545, 0]], "relaxed_in": "r²SCAN", "before_relaxation": {"source": "a calculated one from the Alexandria database", "space_group": "Cmmm", "cell": {"a": 8.163, "b": 11.538, "c": 4.084}, "sites": [["La", "2a", 0, 0, 0], ["Y", "2b", 0.5, 0, 0], ["Y", "4f", 0.25, 0.25, 0.5], ["P", "4h", 0.2589, 0, 0.5], ["P", "4i", 0, 0.2542, 0]]}}, "values": {"formation_energy_eV_per_atom": -1.838, "energy_above_hull_meV_per_atom": 21, "cohesive_energy_eV_per_atom": 5.57, "band_gap_eV": 0.0, "states_at_fermi_level_per_eV_per_atom": 0.06, "unenhanced_sommerfeld_coefficient_mJ_per_K2_per_mol_of_atoms": 0.15, "density_g_per_cm3": 4.54, "volume_Å3_per_atom": 24.19, "magnetic_order": "none", "dimensions_of_bonding": 3, "is_polar": false, "nearest_neighbours_Å": {"Y–P": 2.84, "La–P": 2.94}, "neighbours": {"La": "6 P (2 at 2.94 and 4 at 2.95 Å) [LaP₆ octahedron]", "Y1": "6 P at 2.84 Å [YP₆ octahedron]", "Y2": "6 P at 2.89 Å [YP₆ octahedron]", "P1": "4 Y (2 at 2.84 and 2 at 2.89 Å) and 2 La at 2.95 Å", "P2": "5 Y (1 at 2.84 and 4 at 2.89 Å) and 1 La at 2.94 Å"}, "lowest_mixture_of_other_formulas": [{"formula": "YP", "space_group": "Fm-3m", "share_of_atoms": 0.75, "formation_energy_eV_per_atom": -1.872, "structure_is_from": "the Materials Project"}, {"formula": "LaP", "space_group": "Fm-3m", "share_of_atoms": 0.25, "formation_energy_eV_per_atom": -1.823, "structure_is_from": "the Materials Project"}], "energy_above_that_mixture_meV_per_atom": 21}, "notes_on_the_results": {"notes": ["Through its 6 P, La shares edges with 2 La and 10 Y, and corners with 6 Y. Through its 6 P, Y1 shares edges with 2 La and 10 Y, and corners with 6 La. Through its 6 P, Y2 shares edges with 4 La and 8 Y, and corners with 6 Y (Y–P–Y 177 to 178°).", "The formation energy is relative to double hcp La, hcp Y (ferromagnetic in r²SCAN, unlike the real metal; the moments lower that metal by about 40 meV per Y atom) and black P (measured enthalpies usually start from red P or else from white P, which lies higher).", "No lower state came from starting with parallel spins.", "It has no gap, as the valence and conduction bands overlap, by at least 0.32 eV."]}, "run_times": {"relaxation_and_ground_state": ["The learned potential PET-MAD, first guess at the structure, which DFT may not use (8 atoms): 20 s on 4 vCPUs (AMD EPYC).", "r²SCAN single point, 5 runs (8 atoms): from 6 s (54 k-points, spin-polarised) to 18 s (432 k-points) on 4 vCPUs (AMD EPYC), summing to 66 s.", "r²SCAN relaxation (8 atoms, 224 k-points, 3 steps): 7 s on 16 vCPUs (AMD EPYC).", "r²SCAN single point with band energies, 2 runs (8 atoms, 240 k-points): 11 s (bands at 185 k-points) and 13 s (bands at 605 k-points) on 16 vCPUs (AMD EPYC).", "r²SCAN single point with band energies (8 atoms, 240 k-points, bands at 18 k-points): 11 s on 4 vCPUs (AMD EPYC).", "Together these used 15 vCPU-minutes."]}}